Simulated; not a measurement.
{"formula": "BiGa2AlS6", "space_group": "C2/c", "property": "relaxed structure and formation energy", "method": {"name": "r²SCAN", "program": "dft", "known_error": "On compounds other than oxides and halides in our tests, it missed measured formation enthalpies by 0.06 eV per atom and volumes by 1.6% on average. Its competing phases and elements may have used any of our builds. Put on one zero, their energies agreed within 0.13 meV per atom in nine of ten, but about one magnetic run in fifty ended in another state."}, "notes": ["A learned potential took the relaxation's first steps, and DFT finished it. No distortion of lower symmetry was looked for, except any that an order of spins or orbitals brings, so the crystal may be unstable against one.", "The values with spin–orbit coupling rest on a further run, with no atom moved. All the others leave it out. In our tests on four compounds of Pb, formation energies lay 0.12 eV per atom below measured enthalpies on average without the coupling, and 0.03 below with it.", "The hull is built from a list of measured and predicted phases of these elements, in the same method. Most of those were relaxed by a learned potential and then loosely by DFT, which in a few left the potential's cell as it was.", "Without spin–orbit coupling, which lowers free atoms of Tl, Pb, Bi and Po, the cohesive energy is too high.", "A label such as S1 counts that element's sites, in the structure's order.", "Our list of phases has no other structure of this formula, so none was compared.", "Without spin–orbit coupling, the gap in r²SCAN of a compound of Pb, Bi or Po can be far wider than the real one, as it is in PbTe and Bi₂Te₃.", "With spin–orbit coupling a gap in r²SCAN is usually too narrow, so it needn't be nearer the real one than the gap without."], "values": {"formation_energy_eV_per_atom": -0.721, "energy_above_hull_meV_per_atom": 107, "cohesive_energy_eV_per_atom": 3.65, "band_gap_eV": 1.86, "gap_is_direct": false, "least_direct_gap_eV": 1.88, "density_g_per_cm3": 4.03, "volume_Å3_per_atom": 23.42, "magnetic_order": "none", "formation_energy_with_spin_orbit_eV_per_atom": -0.685, "band_gap_with_spin_orbit_eV": 1.43, "least_direct_gap_with_spin_orbit_eV": 1.52, "dimensions_of_bonding": 3, "is_polar": false, "nearest_neighbours_Å": {"Ga–S": 2.22, "Al–S": 2.24, "Bi–S": 2.79}, "neighbours": {"Bi": "6 S (2 at 2.79, 2 at 2.84 and 2 at 2.88 Å)", "Ga": "4 S at 2.22 to 2.43 Å [GaS₄ tetrahedron, angles 101 to 126°]", "Al": "4 S (2 at 2.24 and 2 at 2.31 Å) [AlS₄, with angles of 97, 100, 104 and 148°]", "S1": "1 Al at 2.31 Å, 1 Ga at 2.43 Å (Al–S–Ga 128°) and 2 Bi at 2.79 and 2.88 Å", "S2": "1 Al at 2.24 Å, 1 Ga at 2.29 Å (Al–S–Ga 130°) and 1 Bi at 2.84 Å", "S3": "2 Ga at 2.22 and 2.25 Å (116° apart)"}, "shortest_distances_of_other_pairs_Å": {"Bi–Al": 3.57, "Ga–Ga": 3.79}, "lowest_mixture_of_other_formulas": [{"formula": "GaAlS3", "space_group": "Pnma", "share_of_atoms": 0.5, "formation_energy_eV_per_atom": -1.036, "structure_is_by_analogy": true}, {"formula": "Bi2S3", "space_group": "Pnma", "share_of_atoms": 0.25, "formation_energy_eV_per_atom": -0.427, "structure_is_from": "the Materials Project"}, {"formula": "Ga2S3", "space_group": "Cc", "share_of_atoms": 0.25, "formation_energy_eV_per_atom": -0.813, "structure_is_from": "the Materials Project"}], "energy_above_that_mixture_meV_per_atom": 107}, "structure": {"cell": {"a": 12.524, "b": 11.605, "c": 6.916, "beta": 111.25}, "sites": [["Bi", "4e", 0, 0.1234, 0.25], ["Ga", "8f", 0.174, 0.4332, 0.2008], ["Al", "4e", 0, 0.7997, 0.25], ["S", "8f", 0.118, 0.0722, 0.668], ["S", "8f", 0.1269, 0.2529, 0.059], ["S", "8f", 0.1342, 0.4145, 0.492]], "relaxed_in": "r²SCAN", "before_relaxation": {"source": "a calculated one from the Alexandria database", "space_group": "C2/c", "cell": {"a": 12.553, "b": 11.913, "c": 6.912, "beta": 110.93}, "sites": [["Bi", "4e", 0, 0.1168, 0.25], ["Ga", "8f", 0.168, 0.4314, 0.1972], ["Al", "4e", 0, 0.8009, 0.25], ["S", "8f", 0.1198, 0.0737, 0.6712], ["S", "8f", 0.1253, 0.2518, 0.062], ["S", "8f", 0.1317, 0.4161, 0.495]]}}, "notes_on_the_results": {"notes": ["Through its 6 S, Bi shares edges with 2 Bi and 3 Al, and corners with 6 Ga. Through its 4 S, Ga shares corners with 3 Bi, 2 Ga (Ga–S–Ga 116°) and 2 Al. Through its 4 S, Al shares edges with 3 Bi, and corners with 4 Ga.", "The formation energy is relative to rhombohedral Bi, α-Ga, fcc Al and orthorhombic S₈.", "No moments survive from a start with parallel spins.", "The band gap is indirect, from a point near k = (1, 0, −0.33) to a point near k = (0.24, 0, 0). The least direct gap lies at Γ. Here k is in the reciprocal axes of the conventional cell."]}, "run_times": {"relaxation_and_ground_state": ["The learned potential PET-MAD, first guess at the structure, which DFT may not use (20 atoms): 14 s on 4 vCPUs (Intel Xeon).", "r²SCAN single point, 2 runs (20 atoms): 6 s (18 k-points) and 20 s (24 k-points, spin-polarised) on 4 vCPUs (AMD EPYC).", "r²SCAN single point (20 atoms, 90 k-points): 12 s on 16 vCPUs (AMD EPYC).", "r²SCAN relaxation (20 atoms, 24 k-points, 7 steps): 14 s on 16 vCPUs (AMD EPYC).", "r²SCAN single point with band energies, 3 runs (20 atoms, 24 k-points): from 8 s (bands at 15 k-points) to 12 s (bands at 68 k-points) on 16 vCPUs (AMD EPYC), summing to 29 s.", "r²SCAN+SOC single point with band energies, 2 runs (20 atoms, 18 k-points): 9 s (bands at 12 k-points) and 12 s (with a search for the band edges over many further k-points) on 16 vCPUs (AMD EPYC).", "Together these used 23 vCPU-minutes."]}}